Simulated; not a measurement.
{"formula": "CuSbS2", "space_group": "Pnma", "property": "point defect", "of": {"defect": "Sb vacancy"}, "method": {"name": "HSE06 supercell at one k-point, with the atoms held where r²SCAN+rVV10 left them after a search in PBEsol, and corrected for its size", "program": "VASP 6.6.1, with our DFT code for the band gap and the permittivities, and pydefect 0.10.1 for the correction", "known_error": "This sort of defect wasn't checked systematically, but donors' levels deeper than 0.1 eV were 0.3 eV from measured ones on average, and anion vacancies' 0.5 eV."}, "notes": ["Charges from +3 to −3 were calculated, in a supercell of 64 atoms whose images lie 9.7 Å apart. There, at one mean-value k-point, away from Γ, VASP relaxed 28 defect structures with PBEsol, and then, with r²SCAN+rVV10, the best at each charge that the defect held. A relaxation stops, often at its first step in the second functional, once it is predicted to gain under 4 meV more in the first or 8 meV in the second, and that gain is counted. One that runs out of steps may have up to 50 meV left. The size correction (after Kumagai and Oba) uses a static permittivity of 15 to 38 by axis.", "VASP then ran HSE06 on four of the defect's structures and on the perfect cell, with the atoms held. Those are the states that were stable in r²SCAN or might become so, and the hybrid hasn't tested any other charge. The valence-band top is the perfect cell's highest level, moved by r²SCAN's step from its k-point to the true top, and the gap of 1.6 eV is HSE06's by our DFT code. These values leave out spin–orbit coupling, which hardly changes the ground state's gap.", "At a charge of −1 or above, the vacancy's holes can bond the anions around it in many ways. So further starting structures brought those anions together, or moved one towards the empty site. The most promising new structures, if any, were also relaxed in r²SCAN+rVV10, and count where it finds them clearly lower. A still lower one isn't ruled out.", "Only the nearest neighbours are listed, so longer bonds may be left out.", "The remaining notes are on the crystal's structure and ground state.", "r²SCAN+rVV10 puts Cu's and Ag's filled d levels too high, so such a compound's gap is typically 0.6 to 1.1 eV too narrow, and can close."], "caution": "Some of these results are doubtful; see the notes after them.", "structure": {"cell": {"a": 6.045, "b": 3.772, "c": 14.41}, "sites": [["Cu", "4c", 0.2458, 0.25, 0.1736], ["Sb", "4c", 0.2738, 0.25, 0.9364], ["S", "4c", 0.1216, 0.25, 0.3224], ["S", "4c", 0.378, 0.25, 0.5986]], "relaxed_in": "r²SCAN+rVV10", "starting_structure": "a measured one from the Crystallography Open Database"}, "values": {"host_band_gap_eV": 1.62, "stable_charges": null, "transition_levels": [{"charges": "+1/-1", "above_valence_band_eV": null, "below_conduction_band_eV": null}, {"charges": "-1/-3", "above_valence_band_eV": null, "below_conduction_band_eV": null}]}, "ground_state": {"method": "r²SCAN+rVV10", "program": "our DFT code", "energy_above_hull_meV_per_atom": 2, "magnetic_order": "none"}, "notes_on_the_results": {"notes": ["As the Fermi level rises through the gap, the defect's charge seems to go from +1 to −1, then −3. (+1/−1) isn't settled: at a charge of 0, no state was found that holds its hole, but with a calculated band mass of 4.8 free-electron masses that would be bound too tightly for a hydrogen-like model. Whatever that state's energy, the charges +1 and −1 cross 0.37 eV above the valence-band top and 1.25 eV below the conduction-band bottom, so the acceptor level is at least that deep. The charge of +1 may not be stable at all, since the state at a charge of 0 may lie lower. (−1/−3) isn't settled: at a charge of −2, no state was found that holds its hole, but with a calculated band mass of 4.8 free-electron masses that would be bound too tightly for a hydrogen-like model. Whatever that state's energy, the charges −1 and −3 cross 0.47 eV above the valence-band top and 1.15 eV below the conduction-band bottom. The charge of −1 may not be stable at all, since the state at a charge of −2 may lie lower.", "Counting from the valence-band top, the study from r²SCAN+rVV10's energies, in the same gap, has (+1/−1) unsettled at 0.39 eV; (−1/−3) unsettled at 0.45 eV.", "At a charge of −3, its 3 nearest S (at first 2.44 to 2.58 Å away) move about 0.1 Å inwards. At a charge of −1, one S atom nearby moves 1.2 Å towards the site, and then has 1 S at 2.17 Å, 1 Cu at 2.31 Å and 1 Sb at 2.54 Å. At a charge of +1, one S atom nearby moves 2.4 Å, into the empty site, and then has 2 S at 2.14 Å.", "At a charge of +1, HSE06 leaves a force of 0.8 eV/Å, net of any in the perfect cell, on an atom, so that state might gain up to some tenths of an eV by relaxing.", "These further numbers aren't settled. By HSE06's own states, at +1, 0, −1 and −3, (0/−1) lies 0.49 eV inside the valence band.", "The study in r²SCAN has these doubts, which the hybrid hasn't tested. With the Fermi level at the conduction-band bottom, Cu on Sb's site and a distant vacancy of Cu together cost 1.4 eV less, so there this vacancy may turn into such a pair.", "The remaining notes are on the crystal's structure and ground state.", "Learned potentials relaxed some other structures of this formula and put them higher, and DFT didn't calculate them, so one may still be lower."]}, "run_times": {"this_property": ["Our DFT code, r²SCAN single point, 2 runs (16 atoms): 13 s (30 k-points) and 25 s (120 k-points) on 4 vCPUs (Intel Xeon).", "Our DFT code, r²SCAN single point with band energies (16 atoms, 30 k-points, bands at 56 k-points): 8 s on 16 vCPUs (AMD EPYC).", "Our DFT code, r²SCAN single point with band energies, 5 runs (16 atoms): from 12 s (30 k-points, bands at 15 k-points) to 23 s (30 k-points, bands at 29 k-points) on 4 vCPUs, summing to 89 s.", "Our DFT code, HSE06 single point with band energies (16 atoms, 64 k-points, bands at 4 k-points): 4.4 min on 16 vCPUs (AMD EPYC).", "Our DFT code, r²SCAN DFPT Γ-point phonons, permittivity and Born charges with their ground state (16 atoms, 80 k-points, further k-points of its own for the field's response): 1.9 min on 16 vCPUs (AMD EPYC).", "pydefect, finite-size charge corrections, 31 runs: 2 to 4 s each on 4 vCPUs (AMD EPYC), summing to 85 s.", "Its runs, timed or not, include those on the perfect crystal, and the semilocal search for the defect's structures."]}}